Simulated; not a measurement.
{"series": "Ions by the loss of Cl from SnClX2, in the gas", "what_changes": "the ligand X", "about": "These values are gathered from the members' own records, and the series may have further members that aren't given here. A pair of members is compared in the methods that have both. The methods disagree on it if two put it in opposite orders, each by more than any stated margin, and it's otherwise too close to tell if one is within that margin. Signs are counted likewise. A percentage is null where the mean size is within the margin. Agreement between methods doesn't show that they're right.", "quantities": [{"quantity": "the threshold at 0 K of dissociative attachment, with the electron on what is lost, in eV", "methods_and_checks": ["A threshold is the least energy that an electron has to bring for the parts at rest, with no barrier or resonance calculated, and a negative one means that the step gives out energy. Single points in PySCF, in a triple-zeta basis with diffuse functions (quadruple zeta for CCSD(T)), on ωB97X-D3(BJ) structures, with a shared spin–orbit shift and, unless the value is vertical, zero-point energy. A member may never have been made. Each ion has the lowest form that any start reached. Other isomers weren't searched for, and may lie lower. Thresholds of attachment aren't checked against measurements."], "members": [{"member": "e⁻ + SnH2Cl → SnH2 + Cl⁻ (X = H)", "ωB97M-V": -0.73, "PBE0-D3(BJ)": -0.59, "r²SCAN-D4": -0.53, "B2GP-PLYP-D3(BJ)": -0.71, "CCSD(T)": -0.75}, {"member": "e⁻ + SnEt2Cl → SnEt2 + Cl⁻ (X = Et)", "ωB97M-V": -0.49, "PBE0-D3(BJ)": -0.36, "r²SCAN-D4": -0.29, "B2GP-PLYP-D3(BJ)": -0.48, "CCSD(T)": -0.51}, {"member": "e⁻ + SnF2Cl → SnF2 + Cl⁻ (X = F)", "ωB97M-V": -2.03, "PBE0-D3(BJ)": -1.87, "r²SCAN-D4": -1.8, "B2GP-PLYP-D3(BJ)": -2.05, "CCSD(T)": -2.03}, {"member": "e⁻ + SnClBr2 → SnBr2 + Cl⁻ (X = Br)", "ωB97M-V": -1.63, "PBE0-D3(BJ)": -1.51, "r²SCAN-D4": -1.46, "B2GP-PLYP-D3(BJ)": -1.67, "CCSD(T)": -1.65}, {"member": "e⁻ + SnClI2 → SnI2 + Cl⁻ (X = I)", "ωB97M-V": -1.45, "PBE0-D3(BJ)": -1.35, "r²SCAN-D4": -1.3, "B2GP-PLYP-D3(BJ)": -1.49, "CCSD(T)": -1.47}, {"member": "e⁻ + SnCl(NH2)2 → Sn(NH2)2 + Cl⁻ (X = NH2, amido)", "ωB97M-V": -1.52, "PBE0-D3(BJ)": -1.34, "r²SCAN-D4": -1.28, "B2GP-PLYP-D3(BJ)": -1.53, "CCSD(T)": -1.52}, {"member": "e⁻ + SnCl(NMe2)2 → Sn(NMe2)2 + Cl⁻ (X = NMe2, dimethylamido)", "ωB97M-V": -1.32, "PBE0-D3(BJ)": -1.12, "r²SCAN-D4": -1.02, "B2GP-PLYP-D3(BJ)": -1.31}, {"member": "e⁻ + SnCl(OH)2 → Sn(OH)2 + Cl⁻ (X = OH, hydroxo)", "ωB97M-V": -1.77, "PBE0-D3(BJ)": -1.6, "r²SCAN-D4": -1.55, "B2GP-PLYP-D3(BJ)": -1.79, "CCSD(T)": -1.78}], "agreement": {"margin": 0.05, "all methods": {"on_each_member's_sign": {"agree": 8, "disagree": 0}, "on_each_pair's_order": {"agree": 27, "disagree": 0, "too_close_to_tell": 1}}, "PBE0-D3(BJ) against ωB97M-V": {"on_each_member's_sign": {"agree": 8, "disagree": 0}, "on_each_pair's_order": {"agree": 27, "disagree": 0, "too_close_to_tell": 1}, "mean_difference": 0.15, "mean_absolute_difference_as_percent_of_the_mean_size": 11.0, "mean_absolute_difference_in_changes_between_members_as_percent_of_their_mean_size": 6.7}, "r²SCAN-D4 against ωB97M-V": {"on_each_member's_sign": {"agree": 8, "disagree": 0}, "on_each_pair's_order": {"agree": 27, "disagree": 0, "too_close_to_tell": 1}, "mean_difference": 0.214, "mean_absolute_difference_as_percent_of_the_mean_size": 15.6, "mean_absolute_difference_in_changes_between_members_as_percent_of_their_mean_size": 8.9}, "B2GP-PLYP-D3(BJ) against ωB97M-V": {"on_each_member's_sign": {"agree": 8, "disagree": 0}, "on_each_pair's_order": {"agree": 27, "disagree": 0, "too_close_to_tell": 1}, "mean_difference": -0.0113, "mean_absolute_difference_as_percent_of_the_mean_size": 1.6, "mean_absolute_difference_in_changes_between_members_as_percent_of_their_mean_size": 4.5}, "CCSD(T) against ωB97M-V": {"on_each_member's_sign": {"agree": 7, "disagree": 0}, "on_each_pair's_order": {"agree": 20, "disagree": 0, "too_close_to_tell": 1}, "mean_difference": -0.0129, "mean_absolute_difference_as_percent_of_the_mean_size": 0.9, "mean_absolute_difference_in_changes_between_members_as_percent_of_their_mean_size": 1.6}}}, {"quantity": "the threshold at 0 K of dissociative ionisation, in eV", "methods_and_checks": ["A threshold is the least energy that an electron has to bring for the parts at rest, with no barrier or resonance calculated, and a negative one means that the step gives out energy. Single points in PySCF, in a triple-zeta basis with diffuse functions (quadruple zeta for CCSD(T)), on ωB97X-D3(BJ) structures, with a shared spin–orbit shift and, unless the value is vertical, zero-point energy. A member may never have been made. Each ion has the lowest form that any start reached. Other isomers weren't searched for, and may lie lower. The check that follows covers only the members that are marked as within it. On 16 measured thresholds of dissociative ionisation (of halomethanes, three hydrides and three carbonyls), ωB97M-V is off by a mean of 0.25 eV (2.1%), which passes the limit of 3% that was set beforehand, as do its trends."], "members": [{"member": "e⁻ + SnH2Cl → SnH2⁺ (as loosely held pieces) + Cl + 2 e⁻ (X = H)", "note": "SnH2⁺ has 2 stretched or broken Sn–H bonds (2.47 Å) and 1 new H–H contact at a bonding distance (0.76 Å). Without the long bonds, its pieces are Sn (Hirshfeld charge +0.86) and H2 (Hirshfeld charge +0.14). So this value isn't comparable with an intact ion's.", "ωB97M-V": 10.57, "PBE0-D3(BJ)": 10.68, "r²SCAN-D4": 10.86, "B2GP-PLYP-D3(BJ)": 10.42, "CCSD(T)": 10.52}, {"member": "e⁻ + SnEt2Cl → SnEt2⁺ + Cl + 2 e⁻ (X = Et)", "ωB97M-V": 10.47, "PBE0-D3(BJ)": 10.41, "r²SCAN-D4": 10.5, "B2GP-PLYP-D3(BJ)": 10.38, "CCSD(T)": 10.49}, {"member": "e⁻ + SnF2Cl → SnF2⁺ + Cl + 2 e⁻ (X = F)", "ωB97M-V": 12.61, "PBE0-D3(BJ)": 12.6, "r²SCAN-D4": 12.66, "B2GP-PLYP-D3(BJ)": 12.59, "CCSD(T)": 12.65}, {"member": "e⁻ + SnClBr2 → SnBr2⁺ + Cl + 2 e⁻ (X = Br)", "ωB97M-V": 11.44, "PBE0-D3(BJ)": 11.39, "r²SCAN-D4": 11.47, "B2GP-PLYP-D3(BJ)": 11.33, "CCSD(T)": 11.4}, {"member": "e⁻ + SnClI2 → SnI2⁺ (rearranged) + Cl + 2 e⁻ (X = I)", "note": "SnI2⁺ has 1 new I–I contact at a bonding distance (3.15 Å). So this value isn't comparable with an intact ion's.", "ωB97M-V": 10.88, "PBE0-D3(BJ)": 10.8, "r²SCAN-D4": 10.92, "B2GP-PLYP-D3(BJ)": 10.67, "CCSD(T)": 10.81}, {"member": "e⁻ + SnCl(NH2)2 → Sn(NH2)2⁺ + Cl + 2 e⁻ (X = NH2, amido)", "ωB97M-V": 10.56, "PBE0-D3(BJ)": 10.53, "r²SCAN-D4": 10.59, "B2GP-PLYP-D3(BJ)": 10.43, "CCSD(T)": 10.53}, {"member": "e⁻ + SnCl(NMe2)2 → Sn(NMe2)2⁺ + Cl + 2 e⁻ (X = NMe2, dimethylamido)", "ωB97M-V": 9.38, "PBE0-D3(BJ)": 9.36, "r²SCAN-D4": 9.44, "B2GP-PLYP-D3(BJ)": 9.26}, {"member": "e⁻ + SnCl(OH)2 → Sn(OH)2⁺ + Cl + 2 e⁻ (X = OH, hydroxo)", "ωB97M-V": 11.29, "PBE0-D3(BJ)": 11.25, "r²SCAN-D4": 11.29, "B2GP-PLYP-D3(BJ)": 11.22, "CCSD(T)": 11.31}], "agreement": {"margin": 0.05, "all methods": {"on_each_member's_sign": {"agree": 8, "disagree": 0}, "on_each_pair's_order": {"agree": 25, "disagree": 0, "too_close_to_tell": 3}}, "PBE0-D3(BJ) against ωB97M-V": {"on_each_member's_sign": {"agree": 8, "disagree": 0}, "on_each_pair's_order": {"agree": 27, "disagree": 0, "too_close_to_tell": 1}, "mean_difference": -0.0225, "mean_absolute_difference_as_percent_of_the_mean_size": 0.5, "mean_absolute_difference_in_changes_between_members_as_percent_of_their_mean_size": 5.6}, "r²SCAN-D4 against ωB97M-V": {"on_each_member's_sign": {"agree": 8, "disagree": 0}, "on_each_pair's_order": {"agree": 27, "disagree": 0, "too_close_to_tell": 1}, "mean_difference": 0.0662, "mean_absolute_difference_as_percent_of_the_mean_size": 0.6, "mean_absolute_difference_in_changes_between_members_as_percent_of_their_mean_size": 7.5}, "B2GP-PLYP-D3(BJ) against ωB97M-V": {"on_each_member's_sign": {"agree": 8, "disagree": 0}, "on_each_pair's_order": {"agree": 25, "disagree": 0, "too_close_to_tell": 3}, "mean_difference": -0.113, "mean_absolute_difference_as_percent_of_the_mean_size": 1.0, "mean_absolute_difference_in_changes_between_members_as_percent_of_their_mean_size": 6.2}, "CCSD(T) against ωB97M-V": {"on_each_member's_sign": {"agree": 7, "disagree": 0}, "on_each_pair's_order": {"agree": 18, "disagree": 0, "too_close_to_tell": 3}, "mean_difference": -0.0157, "mean_absolute_difference_as_percent_of_the_mean_size": 0.3, "mean_absolute_difference_in_changes_between_members_as_percent_of_their_mean_size": 6.0}}}, {"quantity": "the threshold at 0 K of dissociative attachment, with the electron on what remains, in eV", "methods_and_checks": ["A threshold is the least energy that an electron has to bring for the parts at rest, with no barrier or resonance calculated, and a negative one means that the step gives out energy. Single points in PySCF, in a triple-zeta basis with diffuse functions (quadruple zeta for CCSD(T)), on ωB97X-D3(BJ) structures, with a shared spin–orbit shift and, unless the value is vertical, zero-point energy. A member may never have been made. Each ion has the lowest form that any start reached. Other isomers weren't searched for, and may lie lower. Thresholds of attachment aren't checked against measurements."], "members": [{"member": "e⁻ + SnH2Cl → SnH2⁻ + Cl (X = H)", "ωB97M-V": 1.72, "PBE0-D3(BJ)": 1.69, "r²SCAN-D4": 1.7, "B2GP-PLYP-D3(BJ)": 1.68, "CCSD(T)": 1.6}, {"member": "e⁻ + SnEt2Cl → SnEt2⁻ + Cl (X = Et)", "ωB97M-V": 2.29, "PBE0-D3(BJ)": 2.3, "r²SCAN-D4": 2.3, "B2GP-PLYP-D3(BJ)": 2.24, "CCSD(T)": 2.16}, {"member": "e⁻ + SnF2Cl → SnF2⁻ + Cl (X = F)", "ωB97M-V": 0.5, "PBE0-D3(BJ)": 0.53, "r²SCAN-D4": 0.62, "B2GP-PLYP-D3(BJ)": 0.41, "CCSD(T)": 0.44}, {"member": "e⁻ + SnClBr2 → SnBr2⁻ + Cl (X = Br)", "ωB97M-V": 0.22, "PBE0-D3(BJ)": 0.28, "r²SCAN-D4": 0.34, "B2GP-PLYP-D3(BJ)": 0.16, "CCSD(T)": 0.15}, {"member": "e⁻ + SnClI2 → SnI2⁻ + Cl (X = I)", "ωB97M-V": 0.19, "PBE0-D3(BJ)": 0.26, "r²SCAN-D4": 0.32, "B2GP-PLYP-D3(BJ)": 0.17, "CCSD(T)": 0.14}, {"member": "e⁻ + SnCl(NH2)2 → Sn(NH2)2⁻ + Cl (X = NH2, amido)", "ωB97M-V": 2.0, "PBE0-D3(BJ)": 2.04, "r²SCAN-D4": 2.1, "B2GP-PLYP-D3(BJ)": 1.94, "CCSD(T)": 1.89}, {"member": "e⁻ + SnCl(NMe2)2 → Sn(NMe2)2⁻ + Cl (X = NMe2, dimethylamido)", "ωB97M-V": 1.81, "PBE0-D3(BJ)": 1.9, "r²SCAN-D4": 2.0, "B2GP-PLYP-D3(BJ)": 1.81}, {"member": "e⁻ + SnCl(OH)2 → Sn(OH)2⁻ + Cl (X = OH, hydroxo)", "ωB97M-V": 1.3, "PBE0-D3(BJ)": 1.35, "r²SCAN-D4": 1.42, "B2GP-PLYP-D3(BJ)": 1.23, "CCSD(T)": 1.21}], "agreement": {"margin": 0.05, "all methods": {"on_each_member's_sign": {"agree": 8, "disagree": 0}, "on_each_pair's_order": {"agree": 27, "disagree": 0, "too_close_to_tell": 1}}, "PBE0-D3(BJ) against ωB97M-V": {"on_each_member's_sign": {"agree": 8, "disagree": 0}, "on_each_pair's_order": {"agree": 27, "disagree": 0, "too_close_to_tell": 1}, "mean_difference": 0.04, "mean_absolute_difference_as_percent_of_the_mean_size": 3.8, "mean_absolute_difference_in_changes_between_members_as_percent_of_their_mean_size": 4.4}, "r²SCAN-D4 against ωB97M-V": {"on_each_member's_sign": {"agree": 8, "disagree": 0}, "on_each_pair's_order": {"agree": 27, "disagree": 0, "too_close_to_tell": 1}, "mean_difference": 0.0962, "mean_absolute_difference_as_percent_of_the_mean_size": 8.1, "mean_absolute_difference_in_changes_between_members_as_percent_of_their_mean_size": 7.6}, "B2GP-PLYP-D3(BJ) against ωB97M-V": {"on_each_member's_sign": {"agree": 8, "disagree": 0}, "on_each_pair's_order": {"agree": 27, "disagree": 0, "too_close_to_tell": 1}, "mean_difference": -0.0488, "mean_absolute_difference_as_percent_of_the_mean_size": 3.9, "mean_absolute_difference_in_changes_between_members_as_percent_of_their_mean_size": 3.4}, "CCSD(T) against ωB97M-V": {"on_each_member's_sign": {"agree": 7, "disagree": 0}, "on_each_pair's_order": {"agree": 20, "disagree": 0, "too_close_to_tell": 1}, "mean_difference": -0.09, "mean_absolute_difference_as_percent_of_the_mean_size": 7.7, "mean_absolute_difference_in_changes_between_members_as_percent_of_their_mean_size": 3.6}}}]}